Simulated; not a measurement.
{"formula": "CrPt6In", "space_group": "P4/mmm", "property": "magnetic ground state among collinear orders", "method": {"name": "r²SCAN", "program": "dft", "known_error": "On metals of V to Ni other than oxides and halides in our tests, it told rightly whether a magnet has a net moment or is an antiferromagnet in 82 of 96, made strong magnets' net moments 14% too large on average, and gave moments to 13 of 22 that have no magnetic order. Its competing phases and elements may have used any of our builds. Put on one zero, their energies agreed within 0.13 meV per atom in nine of ten, but about one magnetic run in fifty ended in another state."}, "notes": ["The moments are spins alone, and a site's is that within a sphere whose radius is about 0.4 of its atom's shortest bond.", "A label such as Pt1 counts that element's sites, in the structure's order.", "The values with spin–orbit coupling rest on a further run, with no atom moved and the spins started along c. All the others leave it out.", "The polarisation is averaged over about 0.1 eV.", "Moments that are too large can reverse the polarisation's sign, as they do in iron.", "r²SCAN puts the magnetic metals Cr, Fe and Co too low in energy beside many of their compounds, so one that has been made can seem unstable, most of all where that element is among its competing phases.", "In our tests r²SCAN made most magnetic metals' net moments too large, a few by over half. A weak moment can be several times too large, and even a large one may not be real."], "caution": "Some of these results are doubtful; see the notes after them.", "structure": {"cell": {"a": 3.956, "c": 7.922}, "sites": [["Cr", "1a", 0, 0, 0], ["Pt", "1c", 0.5, 0.5, 0], ["Pt", "1d", 0.5, 0.5, 0.5], ["Pt", "4i", 0, 0.5, 0.2394], ["In", "1b", 0, 0, 0.5]], "relaxed_in": "r²SCAN", "starting_structure": "a calculated one from the Alexandria database"}, "values": {"magnetic_order": "ferromagnetic", "kind_of_order_is_decided_in_this_method": true, "net_moment_μB_per_formula_unit": 2.81, "magnetisation_T": 0.26, "site_moments_μB": {"Cr": 3.02, "Pt1": -0.03, "Pt3": -0.05}, "spin_polarisation_at_fermi_level_percent": 45, "with_spin_orbit": {"sizes_of_spin_moments_μB": {"Cr": 3.04}, "net_spin_moment_μB_per_formula_unit": 2.75}, "without_it_on_the_same_k_points": {"sizes_of_spin_moments_μB": {"Cr": 3.05}, "net_spin_moment_μB_per_formula_unit": 2.8}, "list_of_orders": [{"order": "parallel spins", "energy_meV_per_magnetic_atom": 0}, {"order": "spins opposed in none of the Cr–Cr pairs at 3.95 Å and half at 7.94 Å", "energy_meV_per_magnetic_atom": 19.5}, {"order": "spins opposed in none of the Cr–Cr pairs at 3.95 Å and all at 7.94 Å", "energy_meV_per_magnetic_atom": 27}, {"order": "spins opposed in all of the Cr–Cr pairs at 3.95 Å and none at 7.94 Å", "energy_meV_per_magnetic_atom": 31}]}, "ground_state": {"method": "r²SCAN", "program": "dft", "energy_above_hull_meV_per_atom": 7}, "notes_on_the_results": {"notes": ["By their coarse meshes of k-points, the list's energies can be several meV off.", "This is the lowest state found from seven collinear starts. The list's distances and energies, per Cr, are from rougher runs with fewer k-points, on the structure relaxed from parallel spins. With the two compared states relaxed and with the full k-points, the best other state of short period (spins opposed in none of the pairs at 3.95 Å and all at 7.94 Å) lies 22 meV per Cr higher. An order that turns over less often, as with two layers up and two down, or unevenly, as with one spin in four, lies closer to parallel spins, at +19.5 meV per Cr in the rougher runs, but isn't counted as the best other state. The list leaves out further states, from +37 up."]}}